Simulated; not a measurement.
{"formula": "TeO2", "space_group": "Pnma", "property": "electric field gradients and quadrupole couplings", "method": {"name": "r²SCAN+rVV10", "program": "dft", "known_error": "In our tests on 74 crystals, 83 quadrupole couplings of various elements lay typically 10% from the measured ones, and within 25% four times in five, though small ones can be far off."}, "notes": ["The gradients are for atoms at rest. Vzz is the tensor's principal value of largest size. A coupling is the size of eQVzz/h, for the isotope's tabulated quadrupole moment Q (Stone, IAEA, INDC(NDS)-0833, 2021). A site's number counts its element's sites in the structure's order.", "Spin–orbit coupling is left out, which can move the gradients at and beside Te. In our tests it moved some heavy elements' by next to nothing, and Bi's in Bi₂Se₃ by over half.", "The remaining notes are on the crystal's structure and ground state.", "The gap in r²SCAN+rVV10 is typically 20 to 30% too narrow, by our tests."], "values": {"sites": {"Te": {"Vzz_1e21_V_per_m2": -62.1, "asymmetry": 0.33}, "O1": {"Vzz_1e21_V_per_m2": -10.6, "asymmetry": 0.24, "Vzz_axis": "at 84° to its shortest bond (to Te)", "isotope": "17O", "quadrupole_coupling_size_MHz": 6.54, "highest_NQR_line_MHz": 1.94}, "O2": {"Vzz_1e21_V_per_m2": 11.5, "asymmetry": 0.04, "Vzz_axis": "towards a neighbouring Te", "isotope": "17O", "quadrupole_coupling_size_MHz": 7.14, "highest_NQR_line_MHz": 2.14}}}, "structure": {"cell": {"a": 5.367, "b": 3.901, "c": 8.111}, "sites": [["Te", "4c", 0.2408, 0.25, 0.0697], ["O", "4c", 0.3827, 0.25, 0.5123], ["O", "4c", 0.4177, 0.25, 0.875]], "relaxed_in": "r²SCAN+rVV10", "starting_structure": "a calculated one from the Alexandria database"}, "ground_state": {"method": "r²SCAN+rVV10", "program": "dft", "energy_above_hull_meV_per_atom": 69, "magnetic_order": "none"}, "notes_on_the_results": {"notes": ["By Löwdin's projections, O1's p orbital along the axis of Vzz holds 1.88 electrons, and the two across it 1.56 each on average; O2's p orbital along the axis of Vzz holds 1.46 electrons, and the two across it 1.78 each on average. These counts move charge from anions to cations, so they compare only between sites with like neighbours, and to about 0.03 electron. In our tests such counts followed large changes of a gradient, but not always those of about 10%.", "The remaining notes are on the crystal's structure and ground state.", "The crystal lies 69 meV per atom above another structure of this formula, a measured one (COD 1530871) in space group P4_32_12, whose strongest bonds, judged by their lengths, form a three-dimensional network."]}, "run_times": {"this_property": ["r²SCAN+rVV10 single point with electric field gradients (12 atoms, 210 k-points): 11 s on 4 vCPUs (AMD EPYC).", "r²SCAN+rVV10 single point (12 atoms, 210 k-points): 28 s on 4 vCPUs (AMD EPYC).", "Together these used 2.6 vCPU-minutes."]}}